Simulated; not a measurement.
{"formula": "Nb3Sn", "space_group": "Pm-3n", "property": "sound speeds, the Debye temperature, and rough estimates of the thermal conductivity", "method": {"name": "Christoffel's equation for sound, starting from the crystal as relaxed in SCAN", "program": "VASP 6.6.1", "in_general": "The elastic constants, from strained cells in the ground state's own method, give the speeds and the Debye temperature. Cahill's model gives the conductivity of a glass, and Slack's formula a rough one for the crystal, with no scattering calculated and the anharmonicity guessed from Poisson's ratio. In our test on 51 measured crystals, with r²SCAN's elastic constants, Slack's was typically off by a factor of 2.6, either way. The ground state's own program gives the stresses. Our own scripts fit the elastic constants to them, and apply the published formulas."}, "caution": "Some of these results are doubtful; see the notes after them.", "values": {"longitudinal_sound_speed_of_a_polycrystal_in_km/s": null, "shear_sound_speed_of_a_polycrystal_in_km/s": null, "Debye_mean_of_the_sound_speeds_in_km/s": null, "highest_sound_speed_in_any_direction_in_km/s": null, "lowest_sound_speed_in_any_direction_in_km/s": null, "acoustic_impedance_of_a_polycrystal_in_MRayl": null, "Debye_temperature_from_the_elastic_constants_in_K": null, "least_lattice_thermal_conductivity_at_300_K_by_Cahill's_model_in_W/(m_K)": null, "lattice_thermal_conductivity_at_300_K_by_Slack's_formula_in_W/(m_K)": null}, "structure": {"cell": {"a": 5.293}, "sites": [["Nb", "6c", 0.25, 0, 0.5], ["Sn", "2a", 0, 0, 0]], "relaxed_in": "SCAN", "starting_structure": "a measured one from the Crystallography Open Database"}, "notes_on_the_results": {"notes": ["Sound, from the elastic constants by VASP's SCAN: not settled. A strained cell lies 1.3 meV per atom lower than it would if its stress were linear in the strain, so the stresses give no reliable elastic constants. That can happen where a strain lets an open shell's orbitals or spins settle into another state, or where the crystal is near an instability."]}, "run_times": {"this_calculation": ["The learned potential PET-OMat, finite-difference Hessian to precondition DFT's relaxation, 5 runs (8 atoms): 1 to 20 s each on 4 vCPUs (AMD EPYC), summing to 54 s.", "VASP, SCAN relaxation in a fixed cell for the elastic constants, 3 runs (8 atoms, 13×13×13 k-mesh, spin-polarised, 6 steps): 2.5 to 2.8 h each on 32 vCPUs (AMD EPYC), summing to 7.9 h.", "VASP, SCAN relaxation in a fixed cell for the elastic constants (8 atoms, 13×13×13 k-mesh, spin-polarised, 1 step): 27 min on 16 vCPUs (AMD EPYC).", "VASP, SCAN relaxation in a fixed cell for the elastic constants, with its SCF unconverged, 2 runs (8 atoms, 13×13×13 k-mesh, spin-polarised): 3.4 to 4.3 h each on 32 vCPUs (Intel Xeon).", "VASP, check of an input that wasn't run for the elastic constants, unfinished: 2 s on 32 vCPUs (AMD EPYC).", "Together these used 508 vCPU-hours."]}}